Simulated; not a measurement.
{"formula": "Ta5Mo4Pt", "space_group": "P4/mmm", "property": "Bader charges", "method": {"name": "r²SCAN, with Bader's analysis of the density", "program": "our DFT code", "known_error": "In our tests on over 100 crystals, our DFT code's and VASP's mean charges of an element differed by 0.01 e in the median, and by about 0.3 e at most, in perchlorates, where our DFT code's match a calculation with all the electrons."}, "notes": ["Sites are numbered by element in the order of the structure's list, and are given only where an element's atoms differ by 0.05 e or more.", "A Bader charge is not an oxidation state: in a salt it's usually smaller, and in an alloy it also counts how the atoms share the space.", "Our own script averages the atoms' charges, and gives any maximum of the density on a bond between two like atoms of a non-metal or metalloid to those atoms.", "Electrons between the atoms, as in an electride, count as an atom's unless the density has a maximum there.", "The values leave out spin–orbit coupling."], "values": {"mean_charges_e": {"Ta": 0.75, "Mo": -0.56, "Pt": -1.54}, "charges_of_unlike_sites_e": {"Ta1": 0.57, "Ta2": 0.61, "Ta3": 0.99}, "mean_basin_volumes_Å3": {"Ta": 15.1, "Mo": 17.7, "Pt": 20.8}}, "structure": {"cell": {"a": 3.241, "c": 15.893}, "sites": [["Ta", "1a", 0, 0, 0], ["Ta", "2g", 0, 0, 0.2011], ["Ta", "2g", 0, 0, 0.397], ["Mo", "2h", 0.5, 0.5, 0.1006], ["Mo", "2h", 0.5, 0.5, 0.3037], ["Pt", "1d", 0.5, 0.5, 0.5]], "relaxed_in": "r²SCAN", "starting_structure": "a calculated one from the Alexandria database"}, "ground_state": {"method": "r²SCAN", "program": "our DFT code", "energy_above_hull_meV_per_atom": 44, "magnetic_order": "none"}, "run_times": {"this_property": ["Our DFT code, r²SCAN single point with Bader charges (10 atoms, 512 k-points): 43 s on 4 vCPUs (AMD EPYC)."]}}